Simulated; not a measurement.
{"formula": "Mg7Sn5", "space_group": "C2/m", "property": "Bader charges", "method": {"name": "r²SCAN, with Bader's analysis of the density", "program": "our DFT code", "known_error": "In our tests on over 100 crystals, our DFT code's and VASP's mean charges of an element differed by 0.01 e in the median, and by about 0.3 e at most, in perchlorates, where our DFT code's match a calculation with all the electrons."}, "notes": ["Sites are numbered by element in the order of the structure's list, and are given only where an element's atoms differ by 0.05 e or more.", "A Bader charge is not an oxidation state: in a salt it's usually smaller, and in an alloy it also counts how the atoms share the space.", "Our own script averages the atoms' charges, and gives any maximum of the density on a bond between two like atoms of a non-metal or metalloid to those atoms.", "Electrons between the atoms, as in an electride, count as an atom's unless the density has a maximum there.", "The values leave out spin–orbit coupling.", "The remaining notes are on the crystal's structure and ground state.", "r²SCAN puts grey tin, the reference for Sn, about 0.1 eV per atom too far below white tin, the metal (against the real difference in Mehl et al., arXiv:2010.07168). So a metal's formation energy can be about 0.1 eV too high for each Sn atom, as our fit to measured intermetallics also finds, with a wide scatter. That changes its energy above the hull only where elemental Sn is a competing phase."], "structure": {"cell": {"a": 15.778, "b": 3.35, "c": 12.36, "beta": 107.97}, "sites": [["Mg", "2a", 0, 0, 0], ["Mg", "4i", 0.1642, 0, 0.5301], ["Mg", "4i", 0.2608, 0, 0.8722], ["Mg", "4i", 0.4589, 0, 0.7104], ["Sn", "2d", 0, 0.5, 0.5], ["Sn", "4i", 0.1981, 0, 0.3036], ["Sn", "4i", 0.3887, 0, 0.0977]], "relaxed_in": "r²SCAN", "starting_structure": "a calculated one from the Alexandria database"}, "values": {"mean_charges_e": {"Mg": 1.49, "Sn": -2.08}, "charges_of_unlike_sites_e": {"Mg1": 1.48, "Mg2": 1.51, "Mg3": 1.51, "Mg4": 1.45, "Sn1": -1.91, "Sn2": -2.22, "Sn3": -2.03}, "mean_basin_volumes_Å3": {"Mg": 8.5, "Sn": 50.3}}, "ground_state": {"method": "r²SCAN", "program": "our DFT code", "energy_above_hull_meV_per_atom": 134, "magnetic_order": "none"}, "run_times": {"this_property": ["Our DFT code, r²SCAN single point with Bader charges (12 atoms, 405 k-points): 28 s on 16 vCPUs (Intel Xeon)."]}}